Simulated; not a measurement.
{"formula": "Cs4H2BrF", "space_group": "Imma", "property": "spin–orbit splittings at the band edges", "method": {"name": "r²SCAN with spin–orbit coupling", "program": "dft", "known_error": "In our tests on 11 semiconductors with no atom heavier than tellurium, r²SCAN's split-off energies were typically 5% under the measured ones (in Carrier and Wei, arXiv:cond-mat/0403409), while its gaps are usually too narrow, and its spin splittings have had only one test against measurement (Sakano et al., arXiv:1205.3005)."}, "notes": ["The bands, and so the gap, were made self-consistent with spin–orbit coupling, with no atom moved.", "The crystal has an inversion, which with time reversal keeps every level twofold, so no band's spins are split.", "Coordinates of k are in the reciprocal axes of the conventional cell.", "The remaining notes are on the crystal's structure and ground state.", "The gap in r²SCAN+rVV10 is typically 20 to 30% too narrow, by our tests."], "structure": {"cell": {"a": 9.086, "b": 9.213, "c": 13.036}, "sites": [["Cs", "8h", 0, 0.0304, 0.2673], ["Cs", "8i", 0.2597, 0.25, 0.0136], ["H", "4a", 0, 0, 0], ["H", "4c", 0.25, 0.25, 0.25], ["Br", "4d", 0.25, 0.25, 0.75], ["F", "4b", 0, 0, 0.5]], "relaxed_in": "r²SCAN+rVV10", "starting_structure": "a calculated one from the Alexandria database"}, "values": {"r²SCAN_gap_without_the_coupling_eV": 3.49, "r²SCAN_gap_with_the_coupling_eV": 3.49, "valence_top_at": "zone-boundary point k = (0.5, 0, 0.5)", "conduction_bottom_at": "zone-boundary point k = (0, 0.5, 0.5)", "valence_spin_splitting_meV": 0, "valence_spin_splitting_coefficient_α_eV_Å": 0, "conduction_spin_splitting_meV": 0, "conduction_spin_splitting_coefficient_α_eV_Å": 0}, "ground_state": {"method": "r²SCAN+rVV10", "program": "dft", "energy_above_hull_meV_per_atom": 64, "magnetic_order": "none"}, "notes_on_the_results": {"notes": ["Without the coupling, neither edge is a threefold level that lies clear of the other bands, so no split-off energy is given."]}, "run_times": {"this_property": ["r²SCAN single point, 2 runs (16 atoms): 9 s (16 k-points) and 18 s (72 k-points) on 4 vCPUs (Intel Xeon).", "r²SCAN single point with band energies, 2 runs (16 atoms, 16 k-points): 14 s (bands at 57 k-points) and 17 s (bands at 45 k-points) on 16 vCPUs (Intel Xeon).", "r²SCAN single point with band energies (16 atoms, 16 k-points, bands at 11 k-points): 15 s on 4 vCPUs (Intel Xeon).", "r²SCAN+SOC single point with band energies (16 atoms, 16 k-points, with a search for the band edges over many further k-points): 32 s on 16 vCPUs (Intel Xeon).", "Together these used 20 vCPU-minutes."]}}